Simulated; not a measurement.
{"formula": "Fe2P2O7", "space_group": "P-1", "property": "magnetic ground state among collinear orders", "method": {"name": "r²SCAN+U (U = 2.5 eV on Fe)", "program": "dft", "known_error": "On oxides and halides with a U in our tests, it told rightly whether a magnet has a net moment or is an antiferromagnet in 158 of 184, missed measured ordered moments by 0.3 μB on average, and gave an order to 10 of 11 that really have none. Its competing phases and elements may have used one too. Put on one zero, their energies agreed within 0.13 meV per atom in nine of ten, but about one magnetic run in fifty ended in another state."}, "notes": ["The moments are spins alone, and a site's is that within a sphere whose radius is about 0.4 of its atom's shortest bond.", "A label such as O4 counts that element's sites, in the structure's order.", "In our tests on oxides, the gap in r²SCAN with a U missed measured ones by 0.5 eV on average, and was about as often too wide as too narrow."], "caution": "Some of these results are doubtful; see the notes after them.", "values": {"magnetic_order": "antiferromagnetic", "kind_of_order_is_decided_in_this_method": true, "net_moment_μB_per_formula_unit": 0.0, "site_moments_μB": {"Fe": [3.42, -3.42], "O4": [0.04, -0.04], "O2": [0.04, -0.04]}, "list_of_orders": [{"order": "the ground state's order (spins opposed in none of the Fe–Fe pairs at 3.24 Å, none at 3.39 Å, all at 3.58 Å and none at 4.50 Å)", "energy_meV_per_magnetic_atom": -2.7}, {"order": "spins opposed in none of the Fe–Fe pairs at 3.24 Å, none at 3.39 Å, all at 3.58 Å and all at 4.50 Å", "energy_meV_per_magnetic_atom": -2.0}, {"order": "spins opposed in none of the Fe–Fe pairs at 3.24 Å, none at 3.39 Å, none at 3.58 Å and all at 4.50 Å", "energy_meV_per_magnetic_atom": -1.8}, {"order": "spins opposed in none of the Fe–Fe pairs at 3.24 Å, all at 3.39 Å, none at 3.58 Å and all at 4.50 Å", "energy_meV_per_magnetic_atom": -1.1}, {"order": "spins opposed in all of the Fe–Fe pairs at 3.24 Å, none at 3.39 Å, none at 3.58 Å and none at 4.50 Å", "energy_meV_per_magnetic_atom": -1.0}, {"order": "parallel spins", "energy_meV_per_magnetic_atom": 0}]}, "structure": {"cell": {"a": 4.502, "b": 5.254, "c": 5.525, "alpha": 103.67, "beta": 97.92, "gamma": 99.14}, "sites": [["Fe", "2i", 0.4825, 0.3184, 0.6994], ["P", "2i", 0.0915, 0.7843, 0.7868], ["O", "1a", 0, 0, 0], ["O", "2i", 0.2125, 0.3812, 0.3699], ["O", "2i", 0.2761, 0.9355, 0.6356], ["O", "2i", 0.2788, 0.6226, 0.9196]], "relaxed_in": "r²SCAN+U (U = 2.5 eV on Fe)", "starting_structure": "a measured one from the Crystallography Open Database"}, "ground_state": {"method": "r²SCAN+U", "program": "dft", "energy_above_hull_meV_per_atom": 0}, "notes_on_the_results": {"notes": ["By their coarse meshes of k-points, the list's energies can be several meV off.", "The crystal's relaxation began in space group P1 with 11 atoms in the primitive cell, and ended within 0.03 Å of the higher symmetry of space group P-1.", "Spins are parallel out to 3.39 Å, and opposed in all of the Fe–Fe pairs at 3.59 Å and in none at 4.50 Å. The spins form (010) layers 1.8 to 3.2 Å apart, two up and two down.", "This is the lowest state found from 17 collinear starts. The list's distances and energies, per Fe, are from rougher runs with fewer k-points, on the structure relaxed from parallel spins. With the two compared states relaxed and with the full k-points, this state lies 2.7 meV per Fe below parallel spins. The list leaves out further states, from −0.4 up.", "The electrons with a U may settle in several states, and this is the lowest that a search found in this cell."]}}